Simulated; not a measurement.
{"formula": "CuAl0.125In0.875Se2", "space_group": "I-42d", "property": "random alloy", "of": {"alloy": "CuAl1-xInxSe2", "x": 0.875}, "method": {"name": "r²SCAN on a special quasirandom cell of 96 atoms, at 0 K and without the entropy of mixing; the gap is HSE06's without spin–orbit coupling, self-consistent on one k-point, plus what a dense mesh adds in the end members, and with degenerate band edges averaged", "program": "The DFT code, and icet 4.0 for the arrangement", "known_error": "In our tests on 14 alloys of tetrahedral semiconductors, the gap (with spin–orbit coupling, where that was calculated) was on average 0.2 eV narrower than the measured one (mostly at low temperature); and six alloys' interaction parameters lay on average 0.03 eV from those fitted to phase diagrams, usually above."}, "notes": ["The gap with spin–orbit coupling is HSE06's, less the 0.04 eV that the coupling takes from the end members' gaps in r²SCAN, in proportion.", "In our tests two codes' mixing energies differed by up to 1.3 meV per atom, which here would be 0.05 eV in the interaction parameter.", "The cell holds only 3 Al atoms, so it is a rough stand-in for a random alloy, above all for the bowing.", "The distances are means over each shared site's 4 nearest atoms."], "structure": {"cell": {"a": 5.775, "c": 11.602}, "sites": [["Cu", "4a", 0, 0, 0], [{"Al": 0.125, "In": 0.875}, "4b", 0, 0, 0.5], ["Se", "8d", 0.2244, 0.25, 0.125]], "relaxed_in": "r²SCAN", "starting_structure": "one between the relaxed CuAlSe2 and CuInSe2, both begun in the structure of CuAlSe2, which is a measured one from the Crystallography Open Database"}, "values": {"band_gap_eV": 0.91, "band_gap_with_spin_orbit_eV": 0.87, "gap_type": "direct", "valence_top_at": "Γ", "conduction_bottom_at": "Γ", "bowing_at_this_x_eV": 0.3, "end_members_gaps_in_this_structure_eV": {"CuAlSe2": 2.28, "CuInSe2": 0.75}, "mixing_energy_meV_per_atom": 3.2, "interaction_parameter_eV_per_shared_site": 0.116, "formation_energy_eV_per_atom": -0.58, "density_g_per_cm3": 5.59, "volume_Å3_per_atom": 24.18, "volume_above_vegards_law_percent": 0.0, "mean_nearest_neighbour_distances_Å": {"Al–Se": 2.43, "In–Se": 2.62}}, "ground_state": {"method": "r²SCAN", "program": "dft", "energy_above_hull_meV_per_atom": 3}, "notes_on_the_results": {"notes": ["The structure is the supercell's average, in CuAlSe2's symmetry, and the atoms lie up to 0.21 Å from its sites. A learned potential took the relaxation's first steps, and DFT finished it.", "The formation energy is relative to fcc Cu, fcc Al, tetragonal In and trigonal Se."]}, "run_times": {"this_property": ["r²SCAN single point, 2 runs (8 atoms): 6 s (245 k-points) and 9 s (75 k-points, spin-polarised) on 4 vCPUs.", "r²SCAN relaxation (8 atoms, 75 k-points, 4 steps): 11 s on 4 vCPUs (Intel Xeon Platinum 8488C).", "r²SCAN single point with band energies, 2 runs (8 atoms, 75 k-points): 7 s (bands at 38 k-points) and 8 s (bands at 11 k-points) on 4 vCPUs.", "The learned potential PET-MAD, first guess at the structure, which DFT may not use (8 atoms): 12 s on 4 vCPUs (AMD EPYC).", "r²SCAN single point, 8 runs (8 atoms): from 12 s (75 k-points, spin-polarised) to 36 s (200 k-points, spin-polarised, light settings) on 4 vCPUs, summing to 3.1 min.", "r²SCAN relaxation, 3 runs (8 atoms): from 12 s (75 k-points, 5 steps) to 46 s (200 k-points, 4 steps) on 4 vCPUs (Intel Xeon), summing to 77 s.", "r²SCAN relaxation (96 atoms, 2×2×2 k-mesh, 4 steps): 4.8 min on 16 vCPUs (Intel Xeon).", "r²SCAN single point with band energies, 4 runs (8 atoms): from 9 s (12 k-points, bands at 2 k-points) to 33 s (245 k-points, bands at 105 k-points) on 4 vCPUs, summing to 78 s.", "r²SCAN single point with band energies, 2 runs: 34 s (8 atoms, 245 k-points, bands at 336 k-points) and 40 s (96 atoms, 1 k-point, bands at 1 k-point) on 16 vCPUs (Intel Xeon).", "The learned potential PET-MAD, relaxations of the shaken end members, with the choice of their supercell (96 atoms): 60 s on 4 vCPUs (AMD EPYC).", "HSE06 single point with band energies, 4 runs (8 atoms, bands at 2 k-points): from 17 s to 33 s (both of those: 12 k-points) on 16 vCPUs, summing to 98 s.", "icet and the learned potential PET-MAD, search for a special quasirandom structure, and its relaxation to start DFT from (96 atoms): 48 s on 4 vCPUs (AMD EPYC).", "r²SCAN+SOC single point with band energies, 2 runs (8 atoms, 12 k-points, bands at 2 k-points): 22 to 45 s each on 4 vCPUs.", "HSE06 single point with unfolded bands (96 atoms, 1 k-point, bands at 1 k-point): 41 min on 32 vCPUs (Intel Xeon).", "Together these used 24 vCPU-hours.", "Its runs, timed or not, include those on its pure end members."]}}